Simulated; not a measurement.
{"formula": "Sr2Pt7", "space_group": "R-3m", "property": "Bader charges", "method": {"name": "r²SCAN, with Bader's analysis of the density", "program": "our DFT code", "known_error": "In our tests on over 100 crystals, our DFT code's and VASP's mean charges of an element differed by 0.01 e in the median, and by about 0.3 e at most, in perchlorates, where our DFT code's match a calculation with all the electrons."}, "notes": ["Sites are numbered by element in the order of the structure's list, and are given only where an element's atoms differ by 0.05 e or more.", "A Bader charge is not an oxidation state: in a salt it's usually smaller, and in an alloy it also counts how the atoms share the space.", "Our own script averages the atoms' charges, and gives any maximum of the density on a bond between two like atoms of a non-metal or metalloid to those atoms.", "Electrons between the atoms, as in an electride, count as an atom's unless the density has a maximum there.", "The values leave out spin–orbit coupling."], "structure": {"cell": {"a": 5.478, "c": 39.66}, "sites": [["Sr", "6c", 0, 0, 0.3513], ["Sr", "6c", 0, 0, 0.4487], ["Pt", "3a", 0, 0, 0], ["Pt", "6c", 0, 0, 0.1124], ["Pt", "6c", 0, 0, 0.2222], ["Pt", "9d", 0.5, 0, 0.5], ["Pt", "18h", 0.166, 0.834, 0.7231]], "relaxed_in": "r²SCAN", "starting_structure": "a calculated one from the Alexandria database"}, "values": {"mean_charges_e": {"Sr": 1.43, "Pt": -0.41}, "charges_of_unlike_sites_e": {"Sr1": 1.39, "Sr2": 1.47, "Pt1": -0.61, "Pt2": -0.31, "Pt3": -0.34, "Pt4": -0.3, "Pt5": -0.49}, "mean_basin_volumes_Å3": {"Sr": 16.8, "Pt": 19.7}}, "ground_state": {"method": "r²SCAN", "program": "our DFT code", "energy_above_hull_meV_per_atom": 0, "magnetic_order": "none"}, "run_times": {"this_property": ["Our DFT code, r²SCAN single point with Bader charges (18 atoms, 338 k-points): 22 s on 16 vCPUs (AMD EPYC)."]}}